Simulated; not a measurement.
{"formula": "AgPbSeF", "space_group": "P4/nmm", "property": "band gap under pressure", "method": {"name": "r²SCAN, from cells of slightly less and more volume with the shape and atoms relaxed, at 0 K", "program": "dft", "known_error": "In our tests of r²SCAN on nine mostly stiff crystals without moments, the gap's dE/d ln V was on average 1.0 eV from the measured one and its dE/dP 7 meV per GPa, though a soft crystal's error per GPa can be many times that."}, "notes": ["The slopes leave out spin–orbit coupling, which can change them.", "The remaining notes are on the crystal's structure and ground state.", "r²SCAN puts Cu's and Ag's filled d levels too high, so such a compound's gap is typically 0.6 to 1.1 eV too narrow, and can close.", "With spin–orbit coupling a gap in r²SCAN is usually too narrow, so it needn't be nearer the real one than the gap without."], "values": {"gap_slope_with_pressure_meV_per_GPa": 27.3, "gap_slope_with_log_volume_eV": -1.7, "least_direct_gap_slope_with_log_volume_eV": -2.25, "hydrostatic_bulk_modulus_GPa": 62.2}, "structure": {"origin_choice": 2, "cell": {"a": 4.127, "c": 9.53}, "sites": [["Ag", "2a", 0.75, 0.25, 0], ["Pb", "2c", 0.25, 0.25, 0.3436], ["Se", "2c", 0.25, 0.25, 0.8038], ["F", "2b", 0.75, 0.25, 0.5]], "relaxed_in": "r²SCAN", "starting_structure": "a calculated one, made by putting other elements into a structure from the Materials Project or the Crystallography Open Database and relaxing it with the learned potential PET-OMat"}, "ground_state": {"method": "r²SCAN", "program": "dft", "energy_above_hull_meV_per_atom": 4, "band_gap_eV": 1.53, "band_gap_with_spin_orbit_eV": 1.36, "magnetic_order": "none"}, "notes_on_the_results": {"notes": ["With 2% less and more volume (steps of 0.02 in ln V), and the shape and atoms relaxed, the pressure changes by +1.30 and −1.19 GPa, which is a bulk modulus of 62.2 GPa. Each 1% of volume changes a by 0.24% and c by 0.52%.", "The r²SCAN gap changes by +34 meV when squeezed and by −34 meV when stretched, so dE/d ln V is −1.70 eV and dE/dP is 27.3 meV per GPa.", "The least direct gap changes by +45 meV when squeezed and by −45 meV when stretched, so its dE/d ln V is −2.25 eV and its dE/dP is 36.2 meV per GPa."]}, "run_times": {"this_property": ["r²SCAN relaxation in a fixed cell, 7 runs (8 atoms, 256 k-points): from 6 s to 20 s (both of those: 1 step) on 4 vCPUs, summing to 76 s.", "r²SCAN single point with band energies, 3 runs (8 atoms, 64 k-points): from 5 s to 6 s (both of those: bands at 33 k-points) on 4 vCPUs, summing to 17 s.", "Together these used 6.2 vCPU-minutes."]}}